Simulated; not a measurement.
{"formula": "Ni4Sb", "space_group": "Imma", "property": "Bader charges", "method": {"name": "r²SCAN, with Bader's analysis of the density", "program": "our DFT code", "known_error": "In our tests on over 100 crystals, our DFT code's and VASP's mean charges of an element differed by 0.01 e in the median, and by about 0.3 e at most, in perchlorates, where our DFT code's match a calculation with all the electrons."}, "notes": ["A Bader charge is not an oxidation state: in a salt it's usually smaller, and in an alloy it also counts how the atoms share the space.", "Our own script averages the atoms' charges, and gives any maximum of the density on a bond between two like atoms of a non-metal or metalloid to those atoms.", "Electrons between the atoms, as in an electride, count as an atom's unless the density has a maximum there.", "The values leave out spin–orbit coupling."], "caution": "The crystal's structure or ground state is in some doubt; see the notes after the results.", "values": {"mean_charges_e": {"Ni": -0.07, "Sb": 0.29}, "mean_basin_volumes_Å3": {"Ni": 11.2, "Sb": 16.7}}, "structure": {"cell": {"a": 3.912, "b": 5.118, "c": 12.287}, "sites": [["Ni", "4a", 0, 0, 0], ["Ni", "4e", 0, 0.25, 0.3935], ["Ni", "8h", 0, 0.0186, 0.1968], ["Sb", "4e", 0, 0.25, 0.6097]], "relaxed_in": "r²SCAN", "starting_structure": "a calculated one from the Alexandria database"}, "ground_state": {"method": "r²SCAN", "program": "our DFT code", "energy_above_hull_meV_per_atom": 102, "magnetic_order": "ferromagnetic"}, "notes_on_the_results": {"notes": ["The remaining notes are on the crystal's structure and ground state.", "DFT often gives a metal weak moments that the real one lacks, so this one's may not be real."]}, "run_times": {"this_property": ["Our DFT code, r²SCAN single point with Bader charges (10 atoms, 800 k-points, spin-polarised): 83 s on 16 vCPUs (Intel Xeon)."]}}